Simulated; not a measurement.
{"formula": "HeAs2O3", "space_group": "Fd-3m", "property": "relaxed structure and formation energy", "method": {"name": "r²SCAN+rVV10", "program": "dft", "known_error": "On crystals of molecules or chains in our tests, it missed measured formation enthalpies by 0.07 eV per atom and volumes by 3% on average. Its competing phases and elements may have used any of our builds. Put on one zero, their energies agreed within 0.13 meV per atom in nine of ten, but about one magnetic run in fifty ended in another state."}, "notes": ["A learned potential took the relaxation's first steps, and DFT finished it. No distortion of lower symmetry was looked for, except any that an order of spins or orbitals brings, so the crystal may be unstable against one.", "The hull is built from a list of measured and predicted phases of these elements, in the same method. Most of those were relaxed by a learned potential and then loosely by DFT, which in a few left the potential's cell as it was.", "The cohesive energy is relative to free atoms, and not to free molecules.", "Our list of phases has no other structure of this formula, so none was compared.", "In a crystal of molecules, the gap in r²SCAN+rVV10 was typically 35 to 45% narrower than by G₀W₀ in our tests."], "structure": {"origin_choice": 2, "cell": {"a": 11.184}, "sites": [["He", "16c", 0, 0, 0], ["As", "32e", 0.2728, 0.2728, 0.2728], ["O", "48f", 0.4519, 0.125, 0.125]], "relaxed_in": "r²SCAN+rVV10", "before_relaxation": {"source": "a calculated one from the Materials Cloud three-dimensional crystals database, as copied in the data set Massive Atomic Diversity", "space_group": "Fd-3m", "origin_choice": 2, "cell": {"a": 11.378}, "sites": [["He", "16c", 0, 0, 0], ["As", "32e", 0.2734, 0.2734, 0.2734], ["O", "48f", 0.4503, 0.125, 0.125]]}}, "values": {"formation_energy_eV_per_atom": -1.069, "energy_above_hull_meV_per_atom": 14, "cohesive_energy_eV_per_atom": 3.51, "band_gap_eV": 4.42, "gap_is_direct": false, "least_direct_gap_eV": 4.56, "density_g_per_cm3": 3.83, "volume_Å3_per_atom": 14.57, "magnetic_order": "none", "dimensions_of_bonding": 0, "is_polar": false, "nearest_neighbours_Å": {"As–O": 1.8, "He–O": 3.0}, "neighbours": {"He": "6 O at 3.00 Å", "As": "3 O at 1.80 Å [AsO₃ trigonal pyramid]", "O": "2 As at 1.80 Å (128° apart)"}, "lowest_mixture_of_other_formulas": [{"formula": "As2O3", "space_group": "P2_1/c", "share_of_atoms": 0.833, "formation_energy_eV_per_atom": -1.299, "structure_is_from": "the Materials Project"}, {"formula": "He", "share_of_atoms": 0.167}], "energy_above_that_mixture_meV_per_atom": 14}, "notes_on_the_results": {"notes": ["Through its 6 O, He shares corners with 6 He (He–O–He 82°) and 12 As. Through its 3 O, As shares corners with 6 He and 3 As (As–O–As 128°).", "The strongest bonds, judged by their lengths, form separate As₄O₆ groups and single He atoms, and the shortest contact between those is He–O at 3.00 Å.", "The formation energy is relative to He atoms, grey As and O₂ molecules.", "No moments survive from a start with parallel spins.", "The band gap is indirect, from X to Γ. The least direct gap lies at Γ."]}, "run_times": {"relaxation_and_ground_state": ["The learned potential PET-MAD, first guess at the structure, which DFT may not use (24 atoms): 15 s on 4 vCPUs (AMD EPYC).", "r²SCAN+rVV10 single point (24 atoms, 3×3×3 k-mesh, spin-polarised): 14 s on 4 vCPUs (AMD EPYC).", "r²SCAN+rVV10 relaxation, 2 runs (24 atoms): 7 s (3×3×3 k-mesh, 7 steps) and 7 s (5×5×5 k-mesh, 2 steps) on 16 vCPUs (AMD EPYC).", "r²SCAN+rVV10 single point with band energies (24 atoms, 3×3×3 k-mesh, bands at 21 k-points): 8 s on 16 vCPUs (AMD EPYC).", "r²SCAN+rVV10 single point with band energies (24 atoms, 3×3×3 k-mesh, bands at 5 k-points): 9 s on 4 vCPUs (AMD EPYC).", "Together these used 8.4 vCPU-minutes."]}}